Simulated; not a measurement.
{"formula": "Ra2FeTaO6", "space_group": "Fm-3m", "property": "Bader charges", "method": {"name": "r²SCAN+U (U = 2.5 eV on Fe), with Bader's analysis of the density", "program": "our DFT code", "known_error": "In our tests on over 100 crystals, our DFT code's and VASP's mean charges of an element differed by 0.01 e in the median, and by about 0.3 e at most, in perchlorates, where our DFT code's match a calculation with all the electrons."}, "notes": ["A Bader charge is not an oxidation state: in a salt it's usually smaller, and in an alloy it also counts how the atoms share the space.", "Our own script averages the atoms' charges, and gives any maximum of the density on a bond between two like atoms of a non-metal or metalloid to those atoms.", "The values leave out spin–orbit coupling.", "The remaining notes are on the crystal's structure and ground state.", "Nearly all the compounds of Ra from which the hull is built are copies of like elements' compounds, so a missing competing phase is likelier than usual.", "In our tests on oxides, the gap in r²SCAN with a U missed measured ones by 0.5 eV on average, and was about as often too wide as too narrow.", "With spin–orbit coupling a gap in r²SCAN+U is usually too narrow, so it needn't be nearer the real one than the gap without.", "r²SCAN+U can choose the wrong magnetic order, or give one to a crystal that really has none."], "structure": {"cell": {"a": 8.226}, "sites": [["Ra", "8c", 0.25, 0.25, 0.25], ["Fe", "4a", 0, 0, 0], ["Ta", "4b", 0.5, 0.5, 0.5], ["O", "24e", 0.2552, 0, 0]], "relaxed_in": "r²SCAN+U (U = 2.5 eV on Fe)", "starting_structure": "a guess, made by putting other elements into another crystal's structure, with its cell estimated from like compounds, by learned potentials and a fit to DFT's volumes"}, "values": {"mean_charges_e": {"Ra": 1.62, "Fe": 1.93, "Ta": 2.94, "O": -1.35}, "mean_basin_volumes_Å3": {"Ra": 23.1, "Fe": 8.1, "Ta": 9.0, "O": 12.6}}, "ground_state": {"method": "r²SCAN+U", "program": "our DFT code", "energy_above_hull_meV_per_atom": 0, "magnetic_order": "antiferromagnetic"}, "run_times": {"this_property": ["Our DFT code, r²SCAN+U single point with Bader charges (20 atoms, 256 k-points, spin-polarised): 26 s on 16 vCPUs (Intel Xeon)."]}}